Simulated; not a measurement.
{"material": "amorphous Ge₂₆Te₆₆S₈", "family": "selector and phase-change alloys", "design": {"base": "Te", "second": "Ge", "second_percent": 26, "third": "S", "third_percent": 8, "fourth": null, "fourth_percent": 0}, "nominal_atomic_percent": {"Ge": 26.0, "S": 8.0, "Te": 66.0}, "method": "One cell of this glass, which learned potentials quenched from the melt and DFT then relaxed. One cell's values scatter about the glass's. The melts were cooled under a load, which was chosen to bring six trial glasses near their measured densities. So fast a quench leaves more disorder than a real glass has, and the composition may really crystallise or unmix. VASP then calculated the cells in r²SCAN+rVV10 at one k-point, without spin. A cell counts as relaxed if no force is over 0.15 eV/Å. A learned potential proposes how the ions follow a strain or a field, and directions in which it slides are pinned. That can leave one cell's modulus a fifth too high. The moduli are Voigt's averages, an upper bound. Neighbours are counted within 0.4 Å of the sum of their covalent radii but not across four-membered rings, and their means are over the atoms. The mean bond length averages each kind of bond's median. The formation energy is from the elements' crystals and molecules, whose runs had their own cutoff and k-meshes, with no correction. The electrons' responses are plain r²SCAN's. The spectrum is of independent electrons on a finer mesh, with the empty bands raised by HSE06's shift. Tauc's line is fitted where α is 100,000 to 400,000 per cm. The index is at 1550 nm, from that spectrum alone. The index leaves out the defects' absorption, below the Tauc gap or under 0.25 eV in r²SCAN. A nearly gapless cell's index can be a fifth from the others'.", "check_against_measurements": {"summary": "Against measurements on chalcogenide films and glasses, this method's mean error, and its root-mean-square error in a change, were: density 3% low and 4% (32 cases, and 1 with no value); Young's modulus 14% low and 20% (32 cases); index 7% high and 11% (18 cases); dielectric constant κ 4% high and 24% (8 cases, and 2 with no value); Tauc gap 22% low and 29% (27 cases). Over amorphous materials of all sorts, they were 1% high and 2% for 50 bond lengths, and 1% high and 13% for 53 coordination numbers. Between like materials the Tauc gap did no better than predicting no change. There were too few cases to judge dielectric constant κ. No formation energy or thermal conductivity was compared.", "properties": {"density": {"bar": "met", "least_change_taken_as_resolved": "10%"}, "Young's modulus": {"bar": "missed, with an error in a change of 20%, against a bar of 13% and 44% for predicting no change", "least_change_taken_as_resolved": "22%"}, "refractive index": {"bar": "missed, with an error in a change of 11%, against a bar of 3.5% and 22% for predicting no change", "least_change_taken_as_resolved": "13%"}, "mean bond length": {"bar": "missed, with an error in a change of 2.7% among films, against a bar of 2% and 22% for predicting no change", "least_change_taken_as_resolved": "4%"}, "mean coordination number": {"bar": "missed, with an error in a change of 13% (15% among films), against a bar of 10% and 69% for predicting no change", "least_change_taken_as_resolved": "17%"}}, "failed": {"Tauc gap, between like materials": "an error in a change of 29%, against a bar of 9% and 24% for predicting no change"}}, "atoms_in_the_cell": {"Ge": 26, "S": 8, "Te": 66}, "density_g_per_cm3": 5.062, "youngs_modulus_gpa": 15.851, "mean_coordination": 2.54, "mean_bond_length_angstrom": 2.611, "formation_energy_ev_per_atom": 0.027, "static_dielectric_constant": 18.719, "refractive_index": 3.726, "tauc_gap_ev": 0.86, "bulk_modulus_gpa": 13.341, "shear_modulus_gpa": 6.087, "electronic_dielectric_constant": 11.613, "hse06_gap_between_levels_at_gamma_ev": 0.784, "failures": [], "structure_from_the_learned_potential": {"cubic_cell_side_angstrom": 14.991, "positions_angstrom": {"Ge": [[7.763, 5.851, 11.663], [6.225, 7.76, 4.473], [8.081, 5.609, 0.33], [11.433, 8.598, 14.73], [10.06, 10.812, 4.509], [3.644, 9.68, 3.254], [2.421, 8.936, 12.074], [2.794, 14.853, 7.991], [14.16, 13.664, 10.9], [3.839, 11.034, 14.924], [5.667, 5.498, 3.512], [11.452, 1.893, 4.851], [1.867, 6.109, 3.082], [10.33, 5.273, 14.323], [8.378, 8.288, 6.915], [3.111, 2.732, 1.743], [10.476, 14.08, 1.325], [11.823, 0.215, 9.932], [4.021, 13.136, 5.115], [1.197, 2.106, 10.59], [14.781, 2.425, 3.411], [6.078, 8.383, 13.428], [5.95, 12.876, 8.308], [11.26, 10.692, 1.164], [0.847, 6.667, 9.635], [13.246, 11.284, 13.496]], "S": [[11.912, 6.43, 0.346], [13.402, 13.977, 8.82], [3.436, 0.186, 5.824], [7.125, 8.005, 11.48], [3.374, 9.168, 1.118], [5.827, 9.85, 3.67], [12.506, 14.724, 12.008], [13.645, 9.362, 14.59]], "Te": [[13.622, 5.709, 8.676], [7.838, 4.325, 2.575], [6.849, 1.115, 0.88], [6.045, 10.958, 13.512], [12.281, 2.677, 9.161], [13.849, 7.387, 6.478], [3.814, 7.128, 13.272], [8.834, 7.616, 4.434], [14.063, 3.379, 11.408], [1.0, 0.727, 1.843], [2.743, 7.833, 4.861], [1.289, 8.791, 8.2], [7.968, 13.798, 11.61], [9.024, 11.785, 2.14], [4.975, 4.082, 5.541], [8.819, 10.851, 7.134], [9.798, 2.43, 11.819], [7.734, 3.373, 6.113], [9.434, 14.239, 9.319], [6.526, 4.539, 13.546], [10.092, 7.018, 8.361], [6.996, 2.667, 8.668], [11.615, 12.902, 5.194], [5.81, 7.846, 7.034], [7.188, 10.957, 9.523], [5.118, 1.353, 2.954], [7.503, 8.088, 0.603], [6.735, 5.318, 9.386], [4.741, 14.615, 9.777], [1.874, 11.178, 13.26], [10.759, 2.704, 14.41], [13.709, 11.309, 6.016], [2.878, 5.252, 8.857], [14.159, 11.071, 11.077], [2.212, 11.887, 3.666], [14.329, 13.261, 14.792], [3.477, 2.173, 14.117], [0.052, 7.228, 1.717], [14.452, 9.503, 3.691], [0.302, 7.419, 12.044], [6.437, 13.205, 4.21], [10.417, 6.028, 11.8], [11.73, 8.967, 3.405], [1.445, 14.721, 11.669], [12.846, 12.985, 2.216], [10.702, 11.743, 13.429], [3.994, 11.431, 7.141], [1.057, 1.757, 8.026], [10.494, 8.993, 12.327], [9.682, 0.493, 3.508], [1.578, 12.546, 7.953], [3.58, 9.254, 9.79], [11.84, 9.135, 7.371], [12.96, 3.562, 1.956], [7.282, 1.453, 12.189], [5.342, 14.481, 14.155], [10.249, 1.742, 7.104], [1.349, 4.043, 14.322], [3.983, 5.563, 1.553], [7.375, 14.278, 6.568], [14.622, 1.902, 14.641], [3.356, 3.601, 10.962], [1.358, 4.091, 4.696], [3.916, 13.266, 1.287], [11.706, 4.404, 4.299], [13.812, 0.872, 5.217]]}}, "structure_relaxed_by_dft": {"cubic_cell_side_angstrom": 15.134, "positions_angstrom": {"Ge": [[7.856, 5.934, 11.717], [6.274, 7.881, 4.51], [8.126, 5.706, 0.303], [11.74, 8.77, 14.797], [9.996, 10.816, 4.624], [3.66, 9.727, 3.156], [2.437, 8.987, 12.149], [2.782, 15.013, 7.963], [14.235, 13.845, 11.009], [3.862, 11.17, 14.987], [5.775, 5.615, 3.54], [11.539, 1.833, 4.84], [1.882, 6.149, 3.138], [10.392, 5.438, 14.489], [8.437, 8.456, 7.079], [3.456, 2.685, 1.846], [10.331, 14.11, 1.273], [11.882, 0.234, 10.016], [4.087, 13.142, 5.194], [1.146, 2.102, 10.619], [14.957, 2.483, 3.475], [6.094, 8.463, 13.501], [5.886, 12.994, 8.541], [11.245, 10.698, 1.256], [0.849, 6.673, 9.629], [13.445, 11.441, 13.611]], "S": [[11.955, 6.652, 0.445], [13.502, 14.184, 8.919], [3.454, 0.083, 5.79], [7.186, 8.087, 11.566], [3.217, 9.333, 1.017], [5.861, 9.883, 3.458], [12.561, 14.9, 12.105], [13.896, 9.473, 14.637]], "Te": [[13.79, 5.671, 8.647], [8.003, 4.56, 2.605], [7.368, 0.663, 1.079], [6.041, 11.044, 13.517], [12.284, 2.669, 9.133], [13.852, 7.445, 6.515], [3.846, 7.163, 13.336], [8.891, 7.656, 4.628], [14.176, 3.414, 11.36], [1.005, 0.826, 1.808], [2.839, 7.915, 4.851], [1.28, 8.796, 8.171], [8.175, 14.016, 11.806], [9.011, 11.803, 2.098], [5.158, 4.216, 5.611], [9.085, 10.958, 7.689], [9.985, 2.507, 12.003], [7.818, 3.236, 6.119], [9.506, 14.397, 9.413], [6.581, 4.644, 13.609], [10.105, 7.06, 8.5], [6.986, 2.757, 8.696], [11.567, 13.001, 5.162], [5.83, 8.161, 7.07], [7.169, 11.019, 9.716], [5.47, 1.242, 2.996], [7.48, 8.167, 0.566], [6.762, 5.401, 9.441], [4.68, 14.883, 9.837], [1.929, 11.3, 13.264], [10.987, 2.875, 14.564], [13.683, 11.497, 6.12], [2.898, 5.205, 8.915], [14.233, 11.237, 11.149], [2.317, 11.974, 3.648], [14.507, 13.37, 14.966], [3.729, 2.23, 14.337], [0.068, 7.354, 1.862], [14.536, 9.775, 3.836], [0.307, 7.487, 12.034], [6.622, 12.905, 4.605], [10.497, 6.187, 11.983], [11.881, 9.069, 3.473], [1.387, 14.863, 11.747], [12.794, 12.867, 2.089], [10.877, 11.933, 13.636], [3.922, 11.539, 7.299], [1.032, 1.76, 8.026], [10.461, 9.265, 12.604], [9.696, 0.499, 3.467], [1.551, 12.713, 8.082], [3.56, 9.154, 9.805], [11.896, 9.2, 7.573], [13.148, 3.654, 2.008], [7.425, 1.501, 12.302], [5.607, 14.619, 14.354], [10.353, 1.585, 7.122], [1.653, 4.162, 14.52], [4.022, 5.612, 1.615], [7.148, 14.47, 6.759], [14.941, 2.094, 14.795], [3.332, 3.563, 11.02], [1.366, 4.145, 4.805], [4.047, 13.377, 1.231], [11.843, 4.359, 4.378], [13.898, 0.777, 5.127]]}}, "run_times": ["melt and quench on a learned NEP in LAMMPS, and an anneal on PET-MAD-S 1.6, 6 runs (100 atoms): 719 to 1,628 s each on 4 vCPUs (AMD EPYC, Intel Xeon).", "r²SCAN+rVV10 relaxation in VASP, 6 runs (100 atoms): 789 to 2,393 s each on 16 vCPUs (AMD EPYC, Intel Xeon).", "r²SCAN response to a field in VASP, 4 runs (100 atoms): 6,275 to 11,010 s each on 16 vCPUs (AMD EPYC).", "r²SCAN+rVV10 force constants in VASP, 3 runs (100 atoms): 537 to 764 s each on 16 vCPUs (AMD EPYC, Intel Xeon).", "r²SCAN+rVV10 elastic constants in VASP, 6 runs (100 atoms): 1,624 to 2,258 s each on 16 vCPUs (AMD EPYC).", "HSE06 levels in VASP, 4 runs (100 atoms): 247 to 415 s each on 16 vCPUs (AMD EPYC, Intel Xeon).", "r²SCAN optical spectrum in VASP, 4 runs (100 atoms): 589 to 1,550 s each on 16 vCPUs (AMD EPYC, Intel Xeon)."]}